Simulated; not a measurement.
{"formula": "Mn7Sb10O18Br8", "space_group": "P-1", "property": "electric field gradients and quadrupole couplings", "method": {"name": "r²SCAN+U+rVV10 (U = 1.7 eV on Mn)", "program": "dft", "known_error": "In our tests on 74 crystals, none a known magnet or with a U, 83 quadrupole couplings lay typically 10% from the measured ones, but small ones can be far off, and in four salts with nearly degenerate d orbitals Fe's Mössbauer splittings were mostly 1.6 to 3 times too large."}, "notes": ["The gradients are for atoms at rest. Vzz is the tensor's principal value of largest size. A coupling is the size of eQVzz/h, for the isotope's tabulated quadrupole moment Q (Stone, IAEA, INDC(NDS)-0833, 2021). A site's number counts its element's sites in the structure's order.", "Spin–orbit coupling is left out, which can move the gradients at and beside Sb. In our tests it moved some heavy elements' by next to nothing, and Bi's in Bi₂Se₃ by over half.", "The gradients are those of the magnetic state, whose order, uneven filling of the orbitals or slight distortion can give a site a gradient or an asymmetry that the structure's symmetry forbids. Where it makes a site's atoms differ, the largest is given. An NQR line leaves out the hyperfine field of that order, which would split it.", "The remaining notes are on the crystal's structure and ground state.", "In our tests on oxides of divalent Mn or Ni, the gap in r²SCAN with a U was mostly too narrow, by up to 1.8 eV.", "r²SCAN+U+rVV10 can choose the wrong magnetic order, or give one to a crystal that really has none."], "caution": "Some of these results are doubtful; see the notes after them.", "values": {"sites": {"Mn1": {"Vzz_1e21_V_per_m2": -13.2, "asymmetry": 0.31, "isotope": "55Mn", "quadrupole_coupling_size_MHz": 105, "highest_NQR_line_MHz": 31.0}, "Mn2": {"Vzz_1e21_V_per_m2": -7.67, "asymmetry": 0.78, "isotope": "55Mn", "quadrupole_coupling_size_MHz": 61.2, "highest_NQR_line_MHz": 16.8}, "Mn3": {"Vzz_1e21_V_per_m2": 6.18, "asymmetry": 0.68, "isotope": "55Mn", "quadrupole_coupling_size_MHz": 49.3, "highest_NQR_line_MHz": 13.7}, "Mn4": {"Vzz_1e21_V_per_m2": -4.38, "asymmetry": 0.45, "isotope": "55Mn", "quadrupole_coupling_size_MHz": 34.9, "highest_NQR_line_MHz": 10.1}, "Sb1": {"Vzz_1e21_V_per_m2": -37.9, "asymmetry": 0.4, "isotope": "121Sb", "quadrupole_coupling_size_MHz": 498, "highest_NQR_line_MHz": 145}, "Sb2": {"Vzz_1e21_V_per_m2": -38.7, "asymmetry": 0.25, "isotope": "121Sb", "quadrupole_coupling_size_MHz": 508, "highest_NQR_line_MHz": 150}, "Sb3": {"Vzz_1e21_V_per_m2": -35.6, "asymmetry": 0.54, "isotope": "121Sb", "quadrupole_coupling_size_MHz": 468, "highest_NQR_line_MHz": 134}, "Sb4": {"Vzz_1e21_V_per_m2": -36.8, "asymmetry": 0.21, "isotope": "121Sb", "quadrupole_coupling_size_MHz": 484, "highest_NQR_line_MHz": 144}, "Sb5": {"Vzz_1e21_V_per_m2": -38.1, "asymmetry": 0.46, "isotope": "121Sb", "quadrupole_coupling_size_MHz": 501, "highest_NQR_line_MHz": 145}, "O1": {"Vzz_1e21_V_per_m2": 6.51, "asymmetry": 0.96, "isotope": "17O", "quadrupole_coupling_size_MHz": 4.03, "highest_NQR_line_MHz": 1.07}, "O2": {"Vzz_1e21_V_per_m2": 5.75, "asymmetry": 0.98, "isotope": "17O", "quadrupole_coupling_size_MHz": 3.56, "highest_NQR_line_MHz": 0.945}, "O3": {"Vzz_1e21_V_per_m2": -6.83, "asymmetry": 0.91, "isotope": "17O", "quadrupole_coupling_size_MHz": 4.23, "highest_NQR_line_MHz": 1.13}, "O4": {"Vzz_1e21_V_per_m2": 7.14, "asymmetry": 0.89, "isotope": "17O", "quadrupole_coupling_size_MHz": 4.42, "highest_NQR_line_MHz": 1.19}, "O5": {"Vzz_1e21_V_per_m2": 6.01, "asymmetry": 0.3, "isotope": "17O", "quadrupole_coupling_size_MHz": 3.72, "highest_NQR_line_MHz": 1.1}, "O6": {"Vzz_1e21_V_per_m2": 10.1, "asymmetry": 0.49, "isotope": "17O", "quadrupole_coupling_size_MHz": 6.23, "highest_NQR_line_MHz": 1.79}, "O7": {"Vzz_1e21_V_per_m2": 6.03, "asymmetry": 0.34, "isotope": "17O", "quadrupole_coupling_size_MHz": 3.73, "highest_NQR_line_MHz": 1.1}, "O8": {"Vzz_1e21_V_per_m2": -7.36, "asymmetry": 0.9, "isotope": "17O", "quadrupole_coupling_size_MHz": 4.56, "highest_NQR_line_MHz": 1.23}, "O9": {"Vzz_1e21_V_per_m2": -7.41, "asymmetry": 0.7, "isotope": "17O", "quadrupole_coupling_size_MHz": 4.59, "highest_NQR_line_MHz": 1.28}, "Br1": {"Vzz_1e21_V_per_m2": 4.9, "asymmetry": 0.85, "Vzz_axis": "at 62° to its shortest bond (to Mn)", "isotope": "79Br", "quadrupole_coupling_size_MHz": 36.6, "highest_NQR_line_MHz": 20.4}, "Br2": {"Vzz_1e21_V_per_m2": -5.47, "asymmetry": 0.51, "Vzz_axis": "at 71° to its shortest bond (to Mn)", "isotope": "79Br", "quadrupole_coupling_size_MHz": 40.8, "highest_NQR_line_MHz": 21.3}, "Br3": {"Vzz_1e21_V_per_m2": 5.57, "asymmetry": 0.96, "Vzz_axis": "at 51° to its shortest bond (to Mn)", "isotope": "79Br", "quadrupole_coupling_size_MHz": 41.5, "highest_NQR_line_MHz": 23.8}, "Br4": {"Vzz_1e21_V_per_m2": -5.08, "asymmetry": 0.95, "Vzz_axis": "at 68° to its shortest bond (to Mn)", "isotope": "79Br", "quadrupole_coupling_size_MHz": 38.0, "highest_NQR_line_MHz": 21.6}}}, "structure": {"cell": {"a": 9.927, "b": 10.064, "c": 10.106, "alpha": 74.17, "beta": 66.01, "gamma": 65.28}, "sites": [["Mn", "1a", 0, 0, 0], ["Mn", "2i", 0.0111, 0.65, 0.874], ["Mn", "2i", 0.3454, 0.4611, 0.6022], ["Mn", "2i", 0.3548, 0.7368, 0.7008], ["Sb", "2i", 0.0149, 0.325, 0.7719], ["Sb", "2i", 0.3131, 0.7837, 0.3483], ["Sb", "2i", 0.3255, 0.4341, 0.9668], ["Sb", "2i", 0.3309, 0.1409, 0.864], ["Sb", "2i", 0.3352, 0.086, 0.4765], ["O", "2i", 0.0696, 0.5441, 0.0764], ["O", "2i", 0.0915, 0.1591, 0.9194], ["O", "2i", 0.2289, 0.2774, 0.0164], ["O", "2i", 0.2485, 0.295, 0.7084], ["O", "2i", 0.2586, 0.5628, 0.799], ["O", "2i", 0.3705, 0.9507, 0.3507], ["O", "2i", 0.4042, 0.6574, 0.5005], ["O", "2i", 0.4372, 0.9202, 0.6121], ["O", "2i", 0.4737, 0.2803, 0.8011], ["Br", "2i", 0.0242, 0.6323, 0.6072], ["Br", "2i", 0.0639, 0.9399, 0.7124], ["Br", "2i", 0.2857, 0.7849, 0.9898], ["Br", "2i", 0.3552, 0.4414, 0.3151]], "relaxed_in": "r²SCAN+U+rVV10 (U = 1.7 eV on Mn)", "starting_structure": "a measured one from the Crystallography Open Database"}, "ground_state": {"method": "r²SCAN+U+rVV10", "program": "dft", "energy_above_hull_meV_per_atom": 0, "magnetic_order": "antiferromagnetic"}, "notes_on_the_results": {"notes": ["By Löwdin's projections, Br2's p orbital along the axis of Vzz holds 1.90 electrons, and the two across it 1.85 each on average; Br3's p orbital along the axis of Vzz holds 1.85 electrons, and the two across it 1.87 each on average; Br4's p orbital along the axis of Vzz holds 1.89 electrons, and the two across it 1.85 each on average. These counts move charge from anions to cations, so they compare only between sites with like neighbours, and to about 0.03 electron. In our tests an imbalance of under 0.2 electron followed the gradient poorly.", "Where the asymmetry is near 1, Vzz's sign and axis say little."]}, "run_times": {"this_property": ["r²SCAN+U+rVV10 single point with electric field gradients (86 atoms, 32 k-points, spin-polarised): 7.0 min on 32 vCPUs (AMD EPYC).", "r²SCAN+U+rVV10 single point (86 atoms, 32 k-points, spin-polarised): 11 min on 32 vCPUs (AMD EPYC).", "Together these used 9.4 vCPU-hours."]}}